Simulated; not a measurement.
{"formula": "Ba2Ni9B6", "space_group": "R-3c", "property": "orbital make-up of the electronic states", "method": {"name": "r²SCAN, with Löwdin's projections of the states", "program": "our DFT code", "known_error": "In our tests on 61 crystals, our DFT code and VASP agreed within 0.05 eV on a centre and 1 point on a share nine times in ten, but another choice of orbitals often changes a share by 10 to 60% of itself, and typically moves a centre by 0.1 eV, or by 0.3 for an early metal's d and 0.7 for a metal's p."}, "notes": ["Our DFT code projects the states on free atoms' orbitals, made orthogonal by Löwdin's method, and our own script averages over energy, so counts and shares are approximate.", "A shell's centre is the mean energy of the middle 80% of its filled states, over all its element's atoms, and its marks are the means around their 10% and 90% points. Its count includes its share of the bonds, so a formally empty shell has one too.", "Energies are from the Fermi level, and states are counted down to −12 eV, or −17 for Ba 5p and B 2p. A shell may have gaps between its marks, so its centre is a mean and needn't be a level. Weight in a distant band can pull a mark far out, and the centre too.", "Densities of states are of both spins, and are converged to about 5%, except beside narrow peaks and in dips. Those at the Fermi level are averaged over about 0.1 eV, so beside a steep edge they take in its tail.", "The rest of the states lies in shells that aren't named, such as most elements' outer s, or in no orbital, as between the atoms. Most metals' empty p shells aren't projected on, so their neighbours' counts and shares take in part of that weight.", "The empty d shell of Ba is projected on for the shares, and not for the counts.", "The d shell of Ba is wide enough to take in part of the neighbours' states, so its weight at the Fermi level can be too high.", "These states are calculated without spin–orbit coupling, which would split Ba 5p."], "values": {"filled_shells": {"Ba 5p": {"electrons_per_atom": 5.9, "centre_eV": -13.5, "lower_mark_eV": -14.0, "upper_mark_eV": -11.7}, "Ni 3d": {"electrons_per_atom": 8.8, "centre_eV": -2.05, "lower_mark_eV": -4.1, "upper_mark_eV": -0.8}, "B 2p": {"electrons_per_atom": 2.9, "centre_eV": -4.2, "lower_mark_eV": -7.9, "upper_mark_eV": -1.0}}, "states_at_the_fermi_level_per_eV_per_atom": 0.37, "mean_states_per_eV_per_atom_in_ranges_from_the_fermi_level": {"−1.5 to 0 eV": 1.24, "−0.3 to 0 eV": 0.51, "0 to 0.3 eV": 0.26, "0 to 1.5 eV": 0.34}, "shares_at_the_fermi_level_percent": {"Ni 3d": 60, "B 2p": 29, "Ba 5d": 3, "the rest": 8}, "states_at_the_fermi_level_per_eV_per_atom_of_its_element": {"Ba 5d": 0.079, "Ni 3d": 0.42, "B 2p": 0.3}}, "structure": {"cell": {"a": 9.969, "c": 14.397}, "sites": [["Ba", "12c", 0, 0, 0.1232], ["Ni", "18e", 0.4679, 0, 0.25], ["Ni", "36f", 0.0139, 0.4886, 0.916], ["B", "36f", 0.0013, 0.3414, 0.8101]], "relaxed_in": "r²SCAN", "starting_structure": "a measured one from the Crystallography Open Database"}, "ground_state": {"method": "r²SCAN", "program": "our DFT code", "energy_above_hull_meV_per_atom": 0, "magnetic_order": "none"}, "notes_on_the_results": {"notes": ["Within 1.5 eV of the Fermi level the density of states, per eV and atom and averaged over about 0.1 eV, is highest (2.04) at −1.45 eV. It stays above half of that from −2.53 to −0.63 eV, which reaches beyond those 1.5 eV. Within 1.5 eV of the Fermi level it is lowest (0.22) at +0.20 eV."]}, "run_times": {"this_property": ["Our DFT code, r²SCAN single point with density of states, 2 runs (34 atoms, 5×5×5 k-mesh, 9×9×9 k-mesh for the density of states): 78 to 89 s each on 16 vCPUs (AMD EPYC).", "Of these, the runs added for the analysis of the shells (methods run: r²SCAN) used 21 vCPU-minutes.", "Of these, the runs added for the analysis of the Fermi level (methods run: r²SCAN) used 24 vCPU-minutes.", "A calculation may also rest on runs that weren't added for it."]}}